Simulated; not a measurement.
{"formula": "BaAg", "space_group": "Pnma", "property": "optical response and colour of a metal", "method": {"name": "r²SCAN", "program": "dft", "known_error": "In our tests on 21 metals, its reflectance near 633 nm missed the measured one by 4 percentage points in the median, but by 19 to 28 in copper, TiN and AuAl₂, and in an earlier test by 38 in VN."}, "notes": ["The spectrum is that of independent particles, without local fields or spin–orbit coupling. The free electrons' damping isn't calculated, but taken as 0.1 eV. The transitions between bands are smeared by 0.1 eV, and their lifetimes, which would smooth peaks and dips, are left out.", "A reflectance is a flat surface's at normal incidence, and the colour is that of its mirror reflection in daylight. They and ε are means over polarisations. The film is free-standing and has that mean ε, and the sunlight is AM1.5G. The sphere is far smaller than the wavelength, and a value for a range is a mean over photon energy.", "r²SCAN puts the filled d bands of Ag too high, so any transitions from them begin too low, in a true metal by some tenths of an eV.", "The lowest plasmon is taken as the first energy at which ε₁ rises through zero with an ε₂ under 2, or under 5 if that zero is sharp. The strongest peak of energy loss can lie far higher."], "structure": {"cell": {"a": 8.749, "b": 4.976, "c": 6.642}, "sites": [["Ba", "4c", 0.1814, 0.25, 0.1308], ["Ag", "4c", 0.033, 0.25, 0.6129]], "relaxed_in": "r²SCAN", "starting_structure": "a measured one from the Crystallography Open Database"}, "values": {"unscreened_plasma_energy_of_free_electrons_eV": 2.6, "least_unscreened_plasma_energy_over_polarisations_eV": 2.41, "polarisation_of_plasmon_and_onset": "along b", "lowest_plasmon_eV": 7.56, "interband_onset_eV": null, "reflectance_percent": {"450 nm": 48, "550 nm": 52, "633 nm": 58, "650 nm": 58}, "permittivity_at_633_nm": {"ε1": -6.1, "ε2": 10}, "interband_ε2": {"0.5 eV": 49, "0.75 eV": 39, "1 eV": 32, "1.25 eV": 21, "1.5 eV": 15, "2 eV": 9.4, "3 eV": 5.1, "5 eV": 2.9}, "plasmonic_quality_−ε1/ε2_at_633_nm": 0.6, "colour_CIELAB": {"L*": 78, "a*": 2, "b*": 5, "C*": 6}, "sunlight_absorbed_by_an_opaque_piece_percent": 42, "daylight_through_a_10_nm_film_percent": 44, "width_of_hyperbolic_range_eV": 0.0, "absorption_of_a_small_sphere_in_water_um2_per_um3": {"400 to 700 nm": 37, "700 to 1350 nm": 7.6}, "mean_interband_ε2_from_800_to_2500_nm": 30}, "ground_state": {"method": "r²SCAN", "program": "dft", "energy_above_hull_meV_per_atom": 0, "magnetic_order": "none"}, "notes_on_the_results": {"notes": ["The free electrons' plasma energy is 2.60 eV (2.4 along a, 2.9 along b and 2.5 along c). The plasmon is given for light polarised along b, where the crystal conducts best. That polarisation's ε₁ first rises through zero at 4.28 eV, but with an ε₂ of 2.6 that is too damped to count as a plasmon. With such a loss a zero counts only if its width is under a fifth of its energy, and this one's is more than that energy. The lowest zero that is sharp, or has little loss, is the plasmon at 7.56 eV. By axis, the lowest plasmons are: 7.73 eV (a zero at 4.25 eV is too damped) along a, 7.56 eV (a zero at 4.28 eV is too damped) along b and 4.43 eV (a zero at 0.46 eV is too damped) along c.", "Up to 8 eV, the mean ε₂ of the transitions between bands has a local peak of 3.5 at 5.6 eV. For light polarised along b, the ε₂ of the transitions between bands is already over 1 at 0.3 eV, the lowest energy that is looked at, so no onset is given. A clear window, in which it stays under 1 just above the plasmon, is looked for only where the plasmon lies under 5 eV.", "At 633 nm, by axis, ε is −6.1 + 9.3i along a, −9.4 + 10i along b and −2.7 + 11i along c. Depending on the polarisation, it reflects 59% along a, 66% along b and 49% along c, a contrast of 17 points.", "Between 0.5 and 5 eV, a small sphere of it in water absorbs with its most prominent peak at 3.44 eV, where its cross-section for each volume is 96 μm² per μm³ and ε is −2.8 + 3.0i for the polarisation that absorbs most. The sphere's plasmon needs ε₁ near −3.5 and a small ε₂.", "From 0.46 eV to 0.97 eV, ε₁ is negative for one polarisation and positive for another, and that is the widest of several such stretches. But to count as hyperbolic it has to be larger in size than ε₂ in both, and no such range is 0.05 eV wide. Within that stretch it comes nearest at 0.69 eV, where ε is −5.7 + 35i along a, −22 + 60i along b and 13 + 35i along c."]}, "run_times": {"this_property": ["r²SCAN single point with independent-particle optics (8 atoms, 210 k-points, 97 empty bands): 16 min on 4 vCPUs (AMD EPYC)."]}}